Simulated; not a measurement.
{"formula": "Ca2RhF8", "space_group": "C2/m", "property": "band gap and magnetic moments under pressure", "method": {"name": "r²SCAN, from cells of slightly less and more volume with the shape and atoms relaxed, at 0 K", "program": "dft", "known_error": "In our tests of r²SCAN on nine mostly stiff crystals without moments, the gap's dE/d ln V was on average 1.0 eV from the measured one and its dE/dP 7 meV per GPa, though a soft crystal's error per GPa can be many times that, and those tests say nothing of a magnet's slopes."}, "notes": ["The remaining notes are on the crystal's structure and ground state.", "r²SCAN can choose the wrong magnetic order, or give one to a crystal that really has none."], "caution": "Some of these results are doubtful; see the notes after them.", "structure": {"cell": {"a": 9.57, "b": 7.263, "c": 4.509, "beta": 109.64}, "sites": [["Ca", "4i", 0.3434, 0, 0.6417], ["Rh", "2a", 0, 0, 0], ["F", "4i", 0.1217, 0, 0.7508], ["F", "4i", 0.4092, 0, 0.1916], ["F", "8j", 0.1341, 0.1813, 0.2617]], "relaxed_in": "r²SCAN", "starting_structure": "a calculated one from the Alexandria database"}, "values": {"gap_slope_with_pressure_meV_per_GPa": -10.9, "gap_slope_with_log_volume_eV": 0.78, "least_direct_gap_slope_with_log_volume_eV": 0.51, "log_moment_slope_with_log_volume": 0.05, "hydrostatic_bulk_modulus_GPa": 71.1}, "ground_state": {"method": "r²SCAN", "program": "dft", "energy_above_hull_meV_per_atom": 0, "band_gap_eV": 0.44, "magnetic_order": "ferromagnetic", "kind_of_order_is_decided_in_this_method": false}, "notes_on_the_results": {"notes": ["With 2% less and more volume (steps of 0.02 in ln V), and the shape and atoms relaxed, in the same magnetic order, the pressure changes by +1.49 and −1.35 GPa, which is a bulk modulus of 71.1 GPa. Each 1% of volume changes a by 0.31%, b by 0.41% and c by 0.30%, and the angles too.", "The r²SCAN gap changes by −15 meV when squeezed and by +16 meV when stretched, so dE/d ln V is 0.78 eV and dE/dP is −10.9 meV per GPa.", "The least direct gap changes by −9 meV when squeezed and by +11 meV when stretched, so its dE/d ln V is 0.51 eV and its dE/dP is −7.2 meV per GPa.", "The integral of the spin density's size, which is 0.10 μB per atom, changes by −0.10% when squeezed and by +0.10% when stretched, so d ln m/d ln V is 0.05. The net moment doesn't change.", "A slope of under 1 eV in the volume is within the method's error, so even its sign is unsure.", "The remaining notes are on the crystal's structure and ground state.", "The magnetic order is undecided, since the lowest states are too close to rank with confidence.", "A distortion to a lower symmetry strains the crystal by up to 0.7% and shifts atoms by up to 0.04 Å, which is averaged out in the structure that is given.", "Without a U, the gap in r²SCAN of a compound with moments on an open d shell can be several times too narrow.", "The ground state leaves out spin–orbit coupling, which is strong on Rh, and can change or remove the moments, and with them the order and any gap."]}, "run_times": {"this_property": ["r²SCAN relaxation in a fixed cell, 11 runs (22 atoms, 144 k-points, spin-polarised): from 49 s (2 steps) to 1.9 min (6 steps) on 16 vCPUs (AMD EPYC), summing to 15 min.", "r²SCAN single point, 3 runs (11 atoms, spin-polarised): from 14 s (270 k-points) to 18 s (294 k-points) on 16 vCPUs (AMD EPYC), summing to 49 s.", "r²SCAN single point with band energies, 3 runs (11 atoms, spin-polarised): from 21 s (270 k-points, bands at 121 k-points) to 35 s (294 k-points, bands at 120 k-points) on 16 vCPUs (AMD EPYC), summing to 88 s.", "Together these used 4.7 vCPU-hours."]}}